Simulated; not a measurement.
{"formula": "KZn4P3", "space_group": "R-3m", "property": "point defect", "of": {"defect": "Ba on K's site"}, "method": {"name": "r²SCAN supercell at one k-point, searched from several starting structures in PBEsol, corrected for its size, and set against HSE06's band edges", "program": "VASP 6.6.1, with our DFT code for the band edges and the permittivity, and pydefect 0.10.1 for the correction"}, "notes": ["Charges from +1 to −1 were calculated, in a supercell of 56 atoms whose images lie 10.6 Å apart. There, at one mean-value k-point, away from Γ, VASP relaxed ten defect structures with PBEsol, and then, with r²SCAN, the best at each charge that the defect held. A relaxation stops, often at its first step in the second functional, once it is predicted to gain under 4 meV more in the first or 8 meV in the second, and that gain is counted. One that runs out of steps may have up to 50 meV left. The size correction (after Kumagai and Oba) uses a static permittivity of 18 to 29 by axis.", "Only the nearest neighbours are listed, so longer bonds may be left out."], "caution": "Some of these results are doubtful; see the notes after them.", "structure": {"cell": {"a": 4.015, "c": 34.23}, "sites": [["K", "3a", 0, 0, 0], ["Zn", "6c", 0, 0, 0.1964], ["Zn", "6c", 0, 0, 0.4134], ["P", "3b", 0, 0, 0.5], ["P", "6c", 0, 0, 0.265]], "relaxed_in": "r²SCAN", "starting_structure": "a measured one from the Crystallography Open Database"}, "values": {"host_band_gap_eV": 1.2, "stable_charges": [1, 0], "further_charges_may_be_stable": true, "transition_levels": [{"charges": "+1/0", "above_valence_band_eV": 1.19, "below_conduction_band_eV": 0.01, "kind": "shallow donor"}], "formation_energy_with_fermi_level_at_valence_band_top_eV": {"+1": 0.11, "0": 1.3}, "formation_energy_with_fermi_level_in_mid_gap_eV": 0.71, "growth_for_these_energies": {"favours_the_defect": "most", "chemical_potentials_from_elements_at_0_K_eV": {"Ba": -2.86, "K": -1.22}, "in_equilibrium_with": ["solid Zn₃P₂ from the Materials Project", "solid KZn₁₃ from the Materials Project", "solid BaZn₂P₂ (structure by analogy)"]}}, "ground_state": {"method": "r²SCAN", "program": "our DFT code", "energy_above_hull_meV_per_atom": 0, "magnetic_order": "none"}, "notes_on_the_results": {"notes": ["Aligned by the mean electrostatic potential, HSE06's valence-band top lies 0.28 eV below r²SCAN's, and its conduction-band bottom 0.18 eV above r²SCAN's, whose gap is 0.73 eV with the supercell's settings. Unless it is said below, a deep level stays put while those edges move, so its depth changes by that edge's shift.", "The level (+1/0) is shallow: no deeper state of its electron was found by a search that began in PBEsol, and a hydrogen-like model with a calculated band mass of 0.34 free-electron masses binds it by under 0.01 eV.", "At a charge of +1, it has 6 P at 3.26 to 3.30 Å, 6 Zn at 3.61 to 3.64 Å and 6 K at 4.09 Å, where K had 6 P at 3.29 Å, 6 Zn at 3.59 Å and 6 K at 4.02 Å.", "At a charge of −1 the extra electrons spread widely from each of the search's usual starting structures that settled in PBEsol, whose conduction band lies too low. So four distorted starting structures were relaxed again at a k-point where that band lies 0.28 eV higher. None gave a settled structure with those electrons localised in the gap. A DX centre isn't ruled out.", "The remaining notes are on the crystal's structure and ground state.", "Learned potentials relaxed some other structures of this formula and put them higher, and DFT didn't calculate them, so one may still be lower.", "At its size, the gap in r²SCAN is typically 20 to 40% too narrow, by our tests, and can be under half the real one."], "on_the_method": {"known_error": "Twenty donors' levels were 0.15 eV from measured ones on average, but the seven deeper than 0.1 eV were 0.4 off and the worst 1.4; formation energies were 0.5 eV off for Schottky and Frenkel pairs, nearly all in halides, and a like calculation of neutral oxygen vacancies was 0.8 eV off."}}, "run_times": {"this_property": ["Our DFT code, r²SCAN single point (8 atoms, 100 k-points): 7 s on 4 vCPUs (Intel Xeon).", "Our DFT code, HSE06 single point with band energies (8 atoms, 98 k-points, bands at 1 k-point): 18 s on 16 vCPUs (AMD EPYC).", "Our DFT code, r²SCAN single point with band energies (8 atoms, 98 k-points, bands at 4 k-points): 7 s on 4 vCPUs (Intel Xeon).", "Our DFT code, r²SCAN DFPT Γ-point phonons, permittivity and Born charges with their ground state (8 atoms, 169 k-points, 512-point k-mesh for the density and further k-points of its own for the field's response): 2.1 min on 16 vCPUs (Intel Xeon).", "pydefect, finite-size charge corrections, 9 runs: 2 to 3 s each on 4 vCPUs (AMD EPYC), summing to 22 s.", "Its runs, timed or not, include those on the perfect crystal, and any on an element, but not those behind its hull of competing phases."]}}